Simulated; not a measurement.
{"formula": "LaCoTeO6", "space_group": "P312", "property": "electronic permittivity and Born charges", "method": {"name": "HSE06 perturbation theory, with the ions held, on the structure from r²SCAN+U (U = 2.3 eV on Co)", "program": "dft", "known_error": "In our tests of HSE06 on 19 crystals without moments, the electronic permittivity was typically 2% from the measured one, and at worst 35% too low."}, "notes": ["The indices and the reflectance, at normal incidence, hold well below the gap and above the vibrations, and the polarisability is by Clausius and Mossotti's relation. A single permittivity is a mean over directions, and the single index and the reflectance follow from the mean electronic permittivity. The principal indices are listed lowest first, and the birefringence is their spread.", "Tensors have x along a and y in the plane of a and b, and a Born tensor is that of the atom at its site's listed position, with a row for each direction of the field.", "The structure's stability wasn't tested in HSE06.", "The values leave out spin–orbit coupling.", "The remaining notes are on the crystal's structure and ground state.", "In a compound of low-spin Fe, Co or Ni without moments, the gap in r²SCAN+U can be too wide as well as too narrow."], "structure": {"cell": {"a": 5.055, "c": 5.265}, "sites": [["La", "1a", 0, 0, 0], ["Co", "1d", "1/3", "2/3", 0.5], ["Te", "1f", "2/3", "1/3", 0.5], ["O", "6l", 0.0017, 0.3734, 0.7042]], "relaxed_in": "r²SCAN+U (U = 2.3 eV on Co)", "starting_structure": "a calculated one from the Alexandria database"}, "values": {"electronic_permittivity": 4.01, "refractive_index": 2.0, "principal_refractive_indices": [1.905, 2.048, 2.048], "birefringence": 0.143, "reflectance_below_the_gap": 0.111, "electronic_polarisability_Å3_per_formula_unit": 13.9, "electronic_permittivity_tensor": [[4.19, 0, 0], [0, 4.19, 0], [0, 0, 3.63]], "born_charges_e": [{"site": "La", "mean": 4.56, "tensor": [[4.07, 0, 0], [0, 4.07, 0], [0, 0, 5.53]]}, {"site": "Co", "mean": 2.3, "tensor": [[2.67, 0, 0], [0, 2.67, 0], [0, 0, 1.54]]}, {"site": "Te", "mean": 5.05, "tensor": [[5.74, 0, 0], [0, 5.74, 0], [0, 0, 3.68]]}, {"site": "O", "mean": -1.98, "tensor": [[-2.12, -0.21, -0.25], [-0.28, -2.04, 0.74], [-0.39, 0.71, -1.79]]}]}, "ground_state": {"method": "r²SCAN+U", "program": "dft", "energy_above_hull_meV_per_atom": 0, "magnetic_order": "none"}, "run_times": {"this_property": ["HSE06 single point (9 atoms, 3×3×3 k-mesh): 9 s on 16 vCPUs (AMD EPYC).", "HSE06 DFPT permittivity and Born charges with their ground state (9 atoms, 3×3×3 k-mesh, further k-points of its own for the field's response): 24 s on 16 vCPUs (AMD EPYC).", "Together these used 8.8 vCPU-minutes."]}}